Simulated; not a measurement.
{"formula": "CsMgScS3", "space_group": "Cmcm", "property": "electric field gradients and quadrupole couplings", "method": {"name": "r²SCAN+rVV10", "program": "dft", "known_error": "In our tests on 74 crystals, 83 quadrupole couplings of various elements lay typically 10% from the measured ones, and within 25% four times in five, though small ones can be far off."}, "notes": ["The gradients are for atoms at rest. Vzz is the tensor's principal value of largest size. A coupling is the size of eQVzz/h, for the isotope's tabulated quadrupole moment Q (Stone, IAEA, INDC(NDS)-0833, 2021). A site's number counts its element's sites in the structure's order.", "The remaining notes are on the crystal's structure and ground state.", "The gap in r²SCAN+rVV10 is typically 20 to 30% too narrow, by our tests."], "structure": {"cell": {"a": 3.925, "b": 15.316, "c": 10.292}, "sites": [["Cs", "4c", 0, 0.2621, 0.25], ["Mg", "4c", 0, 0.5401, 0.25], ["Sc", "4a", 0, 0, 0], ["S", "4c", 0, 0.95, 0.25], ["S", "8f", 0, 0.3893, 0.5446]], "relaxed_in": "r²SCAN+rVV10", "starting_structure": "a calculated one, made by putting other elements into a structure from the Materials Project or the Crystallography Open Database and relaxing it with the learned potential PET-OMat"}, "values": {"sites": {"Cs": {"Vzz_1e21_V_per_m2": 8.76, "asymmetry": 0.05, "isotope": "133Cs", "quadrupole_coupling_size_MHz": 0.727, "highest_NQR_line_MHz": 0.156}, "Mg": {"Vzz_1e21_V_per_m2": -1.26, "asymmetry": 0.46, "isotope": "25Mg", "quadrupole_coupling_size_MHz": 6.08, "highest_NQR_line_MHz": 1.75}, "Sc": {"Vzz_1e21_V_per_m2": 2.38, "asymmetry": 0.5, "Vzz_axis": "towards a neighbouring S", "isotope": "45Sc", "quadrupole_coupling_size_MHz": 12.6, "highest_NQR_line_MHz": 2.64}, "S1": {"Vzz_1e21_V_per_m2": 2.32, "asymmetry": 0.02, "isotope": "33S", "quadrupole_coupling_size_MHz": 3.9, "highest_NQR_line_MHz": 1.95}, "S2": {"Vzz_1e21_V_per_m2": -1.13, "asymmetry": 0.21, "isotope": "33S", "quadrupole_coupling_size_MHz": 1.9, "highest_NQR_line_MHz": 0.957}}}, "ground_state": {"method": "r²SCAN+rVV10", "program": "dft", "energy_above_hull_meV_per_atom": 38, "magnetic_order": "none"}, "run_times": {"this_property": ["r²SCAN+rVV10 single point with electric field gradients (12 atoms, 120 k-points): 23 s on 4 vCPUs (Intel Xeon)."]}}